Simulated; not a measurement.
{"formula": "FeON", "space_group": "I4/mmm", "property": "altermagnetism and spin splitting", "method": {"name": "r²SCAN", "program": "dft", "known_error": "Its classing of a given order agreed with a second analysis for all 137 antiferromagnets in our tests, so it is as sure as the calculated order and structure."}, "notes": ["In the calculated order, spins are opposed in half of the Fe–Fe pairs at 2.93 Å and in half at 3.22 Å. The real crystal's pattern can be another.", "The remaining notes are on the crystal's structure and ground state.", "r²SCAN can choose the wrong magnetic order, or give one to a crystal that really has none."], "caution": "The crystal's structure or ground state is in some doubt; see the notes after the results.", "structure": {"cell": {"a": 2.929, "c": 14.755}, "sites": [["Fe", "4e", 0, 0, 0.1663], ["O", "4e", 0, 0, 0.3119], ["N", "4e", 0, 0, 0.0387]], "relaxed_in": "r²SCAN", "starting_structure": "a calculated one from the Alexandria database"}, "values": {"is_altermagnet": false, "largest_spin_moment_within_a_sphere_μB": 3.41}, "ground_state": {"method": "r²SCAN", "program": "dft", "energy_above_hull_meV_per_atom": 151, "magnetic_order": "antiferromagnetic"}, "notes_on_the_results": {"notes": ["It isn't an altermagnet, since a translation takes one spin's atoms to the other's, which makes the two spins' bands the same at every k-point. None of the orders that were searched is one.", "The remaining notes are on the crystal's structure and ground state.", "The crystal's relaxation began in space group Fmmm with 6 atoms in the primitive cell, and ended within 0.03 Å of the higher symmetry of space group I4/mmm.", "In its magnetic order, a distortion strains the crystal by up to 0.5% and shifts atoms by up to 0.01 Å, which is averaged out in the structure that is given.", "Without a U, the gap in r²SCAN of a compound with moments on an open d shell can be several times too narrow."]}}